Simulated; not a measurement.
{"formula": "C10H8N4", "space_group": "P-1", "property": "refractive index and optical absorption", "method": {"name": "r²SCAN+rVV10 by independent particles, moved to HSE06's gap, without excitons, local fields, phonons or spin–orbit coupling", "program": "dft", "known_error": "In our tests on three crystals of molecules or rare-gas atoms the refractive index was 6 to 9% too high, partly because their relaxed cells are denser than the measured ones."}, "notes": ["Local fields, which are strong in a molecule or a molecular ion, would lower the index most along its bonds, and can halve the birefringence.", "The onsets rest on HSE06's gap, which is too narrow in such crystals, and leave out excitons, which lower a real edge and so take back much of that error, or reverse it. In our two tests, that gap lay 0.3 and 0.4 eV above the measured edge of absorption.", "Coordinates of k are in the reciprocal axes of the conventional cell."], "caution": "The crystal's structure or ground state is in some doubt; see the notes after the results.", "structure": {"cell": {"a": 3.652, "b": 5.743, "c": 10.215, "alpha": 89.51, "beta": 96.39, "gamma": 97.5}, "sites": [["C", "2i", 0.0164, 0.3602, 0.1998], ["C", "2i", 0.039, 0.6052, 0.6697], ["C", "2i", 0.0789, 0.8646, 0.8534], ["C", "2i", 0.2419, 0.0427, 0.7767], ["C", "2i", 0.2947, 0.9881, 0.649], ["H", "2i", 0.0425, 0.5652, 0.3778], ["H", "2i", 0.1328, 0.5022, 0.1401], ["H", "2i", 0.3289, 0.2168, 0.8176], ["H", "2i", 0.4246, 0.1208, 0.5862], ["N", "2i", -0.0101, 0.1044, 0.015], ["N", "2i", 0.1926, 0.7745, 0.5949]], "relaxed_in": "r²SCAN+rVV10", "starting_structure": "a measured one from the Crystallography Open Database"}, "values": {"refractive_index_at_long_wavelengths": 1.86, "electronic_permittivity": 3.47, "refractive_index_at_589_nm": 1.94, "refractive_index_at_589_nm_by_polarisation": {"at 25° from a": 1.51, "at 35° from b": 1.93, "at 28° from c": 2.29}, "birefringence_at_long_wavelengths": 0.657, "birefringence_at_589_nm": 0.78, "abbe_number": 14, "onset_of_direct_absorption_at_1_per_μm_eV": 3.44, "onset_above_band_gap_eV": 0.36, "onset_of_direct_absorption_at_10_per_μm_eV": 4.11, "direct_absorption_at_589_nm_per_μm": 0, "efficiency_of_an_ideal_solar_cell_0.5_μm_thick_by_direct_absorption_percent": 1.6}, "ground_state": {"method": "r²SCAN+rVV10", "program": "dft", "energy_above_hull_meV_per_atom": 300, "magnetic_order": "none"}, "notes_on_the_results": {"notes": ["Every transition is moved up by 1.24 eV, which makes the least direct gap 3.15 eV, as in HSE06. The band gap in HSE06 is 3.09 eV, and without phonons nothing is absorbed between the two.", "The transition across r²SCAN+rVV10's least direct gap, at the zone-boundary point k = (−0.5, 0.5, 0.5), is forbidden or nearly so: its Kane energy 2|p|²/m is under 0.01 eV. The first transition at that point whose mean Kane energy is 1 eV or more lies 1.22 eV higher.", "Some polarisation reaches 1 per μm at 3.36 eV, and at 4.14 eV all of them do, a spread of 0.78 eV. The first polarisation lies at 27° from c and the last at 35° from a, 86° apart.", "Up to 10 eV, the mean ε₂, smoothed by 0.1 eV, has peaks of 9.0 at 4.4 eV, 6.3 at 6.7 eV and 3.1 at 8.0 eV.", "Sunlight (AM1.5G) offers 1.4 mA/cm² above the band gap of 3.09 eV, of which a film 500 nm thick on a mirror, with no reflection at its front, absorbs 0.7 by direct transitions. With only the radiative loss of a perfect absorber with that gap, a film's efficiency would be 1.6%.", "The remaining notes are on the crystal's structure and ground state.", "Its volume ends 6% smaller than in the measured structure from which it began. The calculation leaves out thermal and zero-point expansion.", "In our tests on crystals of molecules, so narrow a gap in r²SCAN+rVV10 was typically 25 to 40% narrower than HSE06's, which may itself be too narrow."]}, "run_times": {"this_property": ["HSE06 single point with band energies (22 atoms, 48 k-points, bands at 5 k-points): 10 s on 16 vCPUs (AMD EPYC).", "r²SCAN+rVV10 single point with independent-particle optics (22 atoms, 80 k-points, 87 bands, k·p interpolation between the k-points): 30 s on 16 vCPUs (Intel Xeon).", "r²SCAN+rVV10 single point with independent-particle optics (22 atoms, 80 k-points, 1 k-point for the optics, 29 empty bands): 12 s on 16 vCPUs (Intel Xeon).", "Together these used 14 vCPU-minutes."]}}